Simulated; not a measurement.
{"material": "amorphous Al₆₄P₂₅B₁₁ oxide", "nominal_atomic_percent": {"Al": 23.27, "B": 4.0, "O": 63.64, "P": 9.09}, "how_its_cells_were_made": "The learned potential PET-MAD-S 1.6 cooled 6 melts of about 99 atoms (starting temperature 4000 to 4400 K) at 110 to 120 K/ps, with its pressure corrected to DFT's, to 45% of their starting temperature, and then to 300 K in a few ps. VASP, in r²SCAN+rVV10 without spin, then relaxed each glass's atoms and volume at 0 K. Springs kept the hot anions from pairing. So fast a quench leaves more disorder than a real glass has, and the composition may really crystallise or unmix.", "cell": "Number 4 of 6. One cell's values scatter about the glass's.", "atoms_in_the_cell": {"Al": 23, "B": 4, "O": 63, "P": 9}, "structure": {"method": "A learned potential's quench, last relaxed in r²SCAN+rVV10 by our DFT code.", "cubic_cell_side_angstrom": 10.733, "positions_angstrom": {"Al": [[6.01, 0.37, 6.79], [9.54, 3.91, 8.24], [6.62, 7.81, 6.34], [8.95, 7.06, 0.88], [0.07, 2.12, 6.12], [9.16, 1.42, 2.91], [0.21, 9.8, 7.23], [1.0, 6.19, 6.47], [4.82, 3.53, 10.7], [3.35, 8.96, 0.29], [7.95, 2.97, 5.66], [0.79, 1.57, 8.73], [10.45, 2.11, 0.47], [2.7, 8.25, 8.36], [0.13, 9.58, 10.07], [2.64, 6.8, 2.54], [4.84, 10.09, 4.7], [7.31, 1.85, 0.3], [4.95, 2.6, 5.79], [4.54, 6.64, 0.0], [6.97, 4.95, 9.98], [1.22, 5.5, 9.03], [8.08, 7.88, 9.33]], "B": [[1.08, 1.94, 3.29], [3.36, 2.33, 2.09], [5.31, 6.25, 2.67], [1.03, 8.88, 1.79]], "O": [[7.36, 9.48, 9.75], [3.92, 1.03, 2.1], [7.59, 10.64, 7.46], [1.28, 2.83, 7.21], [6.6, 3.44, 0.23], [2.5, 4.32, 8.7], [0.36, 0.67, 10.31], [5.75, 10.54, 3.28], [9.89, 5.81, 1.63], [9.4, 3.05, 6.67], [4.65, 0.89, 5.51], [2.28, 2.44, 2.89], [5.93, 9.42, 5.91], [7.44, 4.65, 5.43], [1.35, 9.74, 5.83], [1.57, 8.18, 2.75], [0.16, 1.45, 2.37], [8.53, 2.25, 4.23], [10.21, 6.4, 5.5], [1.53, 9.16, 0.53], [3.57, 10.54, 10.2], [1.22, 9.28, 8.63], [1.51, 5.44, 2.39], [7.99, 7.63, 5.19], [9.83, 8.59, 6.61], [9.68, 8.09, 10.34], [4.88, 0.33, 8.15], [2.52, 1.24, 8.57], [6.56, 2.14, 6.4], [9.53, 10.02, 8.79], [2.15, 4.85, 6.19], [10.47, 9.45, 1.9], [3.8, 3.12, 6.98], [6.38, 5.72, 3.46], [6.18, 0.72, 1.02], [0.03, 0.8, 7.27], [3.17, 7.21, 0.92], [5.63, 6.46, 1.37], [4.5, 2.12, 9.76], [1.78, 6.82, 8.03], [9.99, 8.51, 4.12], [1.91, 7.35, 5.36], [8.79, 1.9, 1.22], [10.67, 5.23, 7.88], [7.33, 7.52, 7.86], [8.39, 8.13, 2.19], [0.31, 3.65, 1.16], [5.11, 5.15, 9.93], [3.38, 9.2, 4.43], [7.93, 1.18, 9.55], [10.46, 2.87, 9.42], [0.97, 5.74, 10.7], [3.39, 8.74, 6.85], [4.6, 9.45, 1.45], [7.71, 6.52, 10.48], [8.0, 4.35, 8.8], [8.66, 10.45, 3.19], [5.11, 4.05, 4.83], [3.86, 3.35, 1.39], [4.14, 6.44, 3.31], [0.72, 1.96, 4.58], [3.96, 7.98, 9.57], [5.67, 6.39, 5.79]], "P": [[9.47, 7.71, 5.42], [9.3, 9.13, 2.87], [0.51, 5.13, 1.3], [6.13, 5.22, 4.91], [8.07, 10.54, 8.89], [3.87, 0.86, 9.16], [5.14, 0.06, 1.91], [2.48, 8.74, 5.59], [2.48, 3.8, 7.24]]}}, "density": {"method": "The volume that VASP's r²SCAN+rVV10 gave after the learned potential's quench.", "known_error": "It was 4% from the measured density (root mean square) in 45 oxide glasses and dense films.", "g_per_cm3": 2.62}, "thermal_conductivity": {"method": "Calculated by the harmonic theory of Allen and Feldman, in r²SCAN+rVV10 without spin, by our plane-wave PAW DFT code. That relaxed the cell's atoms again at its volume, to 0.003 eV/Å, and found its force constants by perturbation theory, at 500 eV and Γ. They were interpolated to 4×4×4 wavevectors, with the long-ranged forces of the Born charges. A mode's diffusivity sums its couplings to the others by the heat flux, and we gave that sum's delta function a Gaussian's standard deviation of 1.6 meV, which is four spacings of the lower half of the modes. The modes have Bose–Einstein statistics, and the structure is frozen at every temperature. Anharmonicity, the long free paths of sound waves, any electrons' heat and a film's interfaces are left out.", "known_error": "It usually reads low, and it failed its check on films. For about 55 bulk oxide glasses at room temperature, it gave a median 0.8 of the measured value, and 0.65 to 1.1 for eight in ten. About a quarter of those were measured as diffusivities, which we multiplied by our own heat capacities. For 19 oxide and nitride films the median was 0.8 too, but that range was 0.5 to 1.6, and it predicted the changes between one laboratory's films no better than assuming none. In–Zn and In–Ga–Zn oxides read 0.45 to 0.75, and no oxide of Hf or Zr could be checked. Other temperatures are nearly unchecked, and the cold values can be much lower still, as Si₃N₄'s was at 100 K.", "at_300_k_w_per_m_k": 0.926, "along_x_y_and_z_at_300_k_w_per_m_k": [0.883, 1.0, 0.893], "by_temperature_w_per_m_k": {"100 K": 0.422, "150 K": 0.607, "200 K": 0.746, "250 K": 0.849, "300 K": 0.926, "400 K": 1.03, "500 K": 1.09, "600 K": 1.13}}, "dielectric_response": {"method": "Perturbation theory in r²SCAN+rVV10 by our DFT code, on a shifted 2×2×2 mesh, with the ions' part from the harmonic modes at Γ. One soft mode can dominate that part in a cell.", "known_error": "These weren't themselves checked against measurements. In 356 oxide cells both constants were a median 2% above those of a method in VASP, whose static constant erred by about 25% against measured oxides. That one was 1.6 to 1.8 times too high for five of nine films with much La or Zr, and only 0.4 to 0.6 of the four highest measured constants, those of Nb₂O₅, SrTa₂O₆, LaLuO₃ and a bismuth borate.", "electronic_dielectric_constant": 2.42, "static_dielectric_constant": 5.29, "mean_born_charges_e": {"Al": 2.74, "B": 2.21, "O": -1.64, "P": 3.51}}, "run_times": ["r²SCAN+rVV10 relaxation, perturbation theory with a field and Allen–Feldman sums in our DFT code (99 atoms): 315 s on 16 vCPUs (AMD EPYC)."]}